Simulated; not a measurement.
{"step": "MoO2(CH3)Br* + H* → MoO2Br* + CH4*", "face": "Mo(111)", "about": "Part of a network of reactions for the thermal atomic layer deposition of Mo on itself. The slab was cut from the crystal at rev-vdW-DF2's lattice (a = 3.149 Å), and is 9.7 Å thick, with its lowest 50% of atoms held. In rev-vdW-DF2 its surface energy is 8% above that of the lowest face that was tried, (110). In rev-vdW-DF2's tests of this slab with Cl, CO and an adatom, a finer k-mesh than the energies' moved an energy of adsorption by up to 0.03 eV (1.5%), a wider cell (where the site was the same) by 0.010 eV (0.6%), and more held layers by 0.06 eV (3.7%), where the percentages are of those energies' mean size.", "method": "Plane-wave PAW DFT in our DFT code. rev-vdW-DF2 made the structures and vibrations, from starts that learned potentials proposed, and r²SCAN+rVV10, optB88-vdW and RPBE are single points on those structures. optB88-vdW is close kin to rev-vdW-DF2, so their agreement shows little, and RPBE has no dispersion, so it binds large fragments too weakly. A star marks what is adsorbed. Each fragment is alone in its cell on a clean face, where a film that grows is crowded and rough. Energies are electronic, with no zero-point energy unless they say so. The slab is Mo84, with its lowest 42 atoms held, in a cell of 1.20 nm² by 27.5 Å, with a dipole correction. Its k-mesh is 2×2 shifted for structures and 3×3 shifted for energies, which are extrapolated from a Gaussian smearing of 0.2 eV. Each energy had a search for lower electronic states. rev-vdW-DF2's also tested for a magnet, and the other methods have spin only where it found one. Wavenumbers are with the slab held still, so by the reduced mass the stretch of a bond to one of its atoms is too low, by up to about half where that atom is much the lighter. Reactants and products are each at their lowest found, and apart, from runs that aren't among those timed here. Atoms count as bonded within 1.22 times the sum of their covalent radii plus 0.1 Å, and hollows of different stacking aren't told apart.", "search": "The learned potential PET-MAD began 18 scans and 40 guesses with the bonds half made, and refined the lowest, which it also tried at 24 other places. Another learned potential climbed from 32 copies of the lowest tops. DFT tried 2 of the lowest paths, and a lower one may exist. Moves between sites and conformers are taken to be faster than the step. One calculator jumped between all these structures, which is the likely cause of any warning on its trajectory's energy.", "known_errors": ["Against 15 barriers of small molecules on Ru, Rh, Ir and NiAl, derived from measurements (three are those of functionals that match molecular beams, one of them RPBE), the mean absolute error was 0.41 eV (46% of the mean size) in rev-vdW-DF2, 0.50 (55%) in r²SCAN+rVV10, 0.35 (39%) in optB88-vdW and 0.16 (18%) in RPBE. On average rev-vdW-DF2 put the 7 from the gas 0.56 eV (77%) too low, the 5 splittings on the surface 0.29 eV (31%) too low and the 3 recombinations 0.28 eV (22%) too high. In rev-vdW-DF2, 29 differences between them of over 0.2 eV (0.87 on average) were 58% off, and 86% had the right sign. So rev-vdW-DF2 missed our pass mark (0.2 eV and 25%, with differences under 50% off and 85% right in sign). RPBE met it. Trends between faces are barely tested. No measured case had a halogen, a precursor or a large ligand, or was on Mo or a silicide.", "In all 26 whole reactions that were checked against tabulated enthalpies (of metal halides, carbonyls and RuO₄), all four methods put the way from the gaseous precursor to the film too far uphill, by a mean 1.6 to 1.9 eV a molecule (47% to 57% of the mean size). Their spread doesn't show this error, and how it's shared among the steps is unknown.", "A random 162 steps were searched again on PET-MAD alone, about three times as hard and from another seed. In rev-vdW-DF2 its top was over 0.1 eV lower (about 14% of a typical barrier) in 24, and that much higher in 11. Only 10 of the lower ones were converged saddles that lead to the products, and those were at most 0.5 eV lower.", "As a test of the program alone, VASP made r²SCAN+rVV10 single points on the same structures for 1099 steps of smaller fragments without spin. Its barriers differed from our DFT code's by a mean 0.004 eV (0.6% of their mean size), and by at most 0.03."], "outcome": "The top is a saddle that was converged on DFT's forces, with a negative curvature along its mode. DFT relaxations from its two sides gave the structures before and after it. Those could stop at 0.05 eV/Å, so either may be a shelf and no true minimum.", "top_above_the_reactants_eV": {"rev-vdW-DF2": 0.89, "r²SCAN+rVV10": 1.02, "optB88-vdW": 0.87, "RPBE": 0.72, "range": "0.30 eV, 34% of their mean size (0.15 eV without RPBE)"}, "reaction_energy_eV": {"rev-vdW-DF2": 0.04, "r²SCAN+rVV10": 0.12, "optB88-vdW": -0.04, "RPBE": -0.33, "range": "0.45 eV, 340% of their mean size (0.16 eV without RPBE)", "signs": "differ"}, "rates": {"about": "By transition-state theory, at kT/h over the highest in free energy of the top and the two sides, with no tunnelling, diffusion or count of equivalent paths. Where two fragments meet, a constant is per site, and is to be multiplied by both coverages. The adsorbate's atoms vibrate harmonically on a rigid slab, with imaginary modes and those under 50 cm⁻¹ raised to that, which understates the entropy of what is loosely bound.", "°C": [200, 300, 400], "forward": {"rev-vdW-DF2_zero_point_change_to_the_top_eV": 0.02, "rev-vdW-DF2_prefactor_over_the_top_at_300_°C_per_s": "4.2e+13", "log10_rate_constant_per_s": {"rev-vdW-DF2": [3.9, 5.7, 6.9], "r²SCAN+rVV10": [2.5, 4.5, 5.9], "optB88-vdW": [4.1, 5.8, 7.0], "RPBE": [5.7, 7.2, 8.2], "range": [3.2, 2.7, 2.3], "range_without_RPBE": [1.6, 1.3, 1.1]}}, "backward": {"rev-vdW-DF2_zero_point_change_to_the_top_eV": -0.14, "rev-vdW-DF2_prefactor_over_the_top_at_300_°C_per_s": "1.2e+11", "log10_rate_constant_per_s": {"rev-vdW-DF2": [3.5, 4.8, 5.7], "r²SCAN+rVV10": [2.9, 4.4, 5.4], "optB88-vdW": [2.8, 4.3, 5.3], "RPBE": [1.4, 3.1, 4.3], "range": [2.1, 1.7, 1.4], "range_without_RPBE": [0.7, 0.5, 0.4]}}}, "in_rev-vdW-DF2": {"apart": {"MoO2(CH3)Br*": "Mo to 7 Mo; Br to 1 Mo; C to 2 Mo; O to 2 Mo (×2)", "H*": "H to 2 Mo", "MoO2Br*": "Mo to 7 Mo; Br to 1 Mo; O to 2 Mo (×2)", "CH4*": "no bond to the slab"}, "along_the_path": {"before": {"eV_against_the_top_on_the_structures_mesh": -0.41, "parting_Mo1–C3_Å": 2.21, "forming_C3–H9_Å": 2.36, "bonded": "Mo to 7 Mo; Br to 1 Mo; O to 2 Mo (×2); H to 2 Mo"}, "top": {"eV_against_the_top_on_the_structures_mesh": 0.0, "parting_Mo1–C3_Å": 2.34, "forming_C3–H9_Å": 1.59, "bonded": "Mo to 7 Mo; Br to 1 Mo; O to 2 Mo (×2)"}, "after": {"eV_against_the_top_on_the_structures_mesh": -0.83, "parting_Mo1–C3_Å": 3.23, "forming_C3–H9_Å": 1.11, "bonded": "Mo to 7 Mo; Br to 1 Mo; O to 2 Mo (×2)"}}, "at_the_top": {"bonds_to_the_slab_Å": {"Mo1–Mo(s)": [2.58, 2.83, 2.83, 2.85, 3.01, 3.01, 3.15], "Br2–Mo(s)": [2.52], "O7–Mo(s)": [2.02, 2.09], "O8–Mo(s)": [2.01, 2.08]}, "own_bonds_Å": {"Mo1–Br2": 2.75, "Mo1–C3": 2.34, "C3–H4": 1.1, "C3–H5": 1.1, "C3–H6": 1.1, "Mo1–O7": 2.05, "Mo1–O8": 2.05, "Mo1–H9": 1.82}, "bader_charge_e": -1.94, "bader_charges_e": {"Mo1": 1.03, "Br2": -0.47, "C3": -0.28, "H4": 0.01, "H5": 0.03, "H6": 0.03, "O7": -1.07, "O8": -1.07, "H9": -0.16}, "work_function_eV": {"clean": 4.27, "with_it": 4.49}, "d_band_centre_of_the_bonded_atoms_when_clean_eV": -0.17, "largest_move_of_a_slab_atom_Å": 0.28, "wavenumbers_cm-1": "1020i 55 81 82 111 142 158 167 172 212 213 350 363 394 397 410 515 530 722 801 1154 1368 1408 1588 2940 3027 3046", "structure_Å": "Mo1 0.00 0.00 1.03; Br2 -1.46 -1.69 2.63; C3 0.89 1.00 2.95; H4 1.56 1.85 3.07; H5 1.35 0.11 3.41; H6 -0.07 1.24 3.43; O7 -1.67 1.17 1.23; O8 1.40 -1.49 1.22; H9 1.20 1.31 1.42; Mo(s) 0.03 0.03 -1.55; Mo(s) 1.75 2.00 -0.67; Mo(s) -2.48 0.54 -0.59; Mo(s) 0.88 -2.38 -0.59; Mo(s) -0.77 2.54 0.06; Mo(s) 2.63 -0.39 0.07; Mo(s) -1.78 -2.06 0.16"}}, "run_times": ["a search for a fragment's poses with the learned potential PET-MAD (92 atoms): 668 s on 16 vCPUs (AMD EPYC).", "a search for a step's saddles with the learned potential PET-MAD (93 atoms): 1,843 s on 16 vCPUs (Intel Xeon).", "rev-vdW-DF2 search for a saddle and its ends in our DFT code, with the learned potential PET-MAD choosing the steps (93 atoms): 1,001 s on 16 vCPUs (AMD EPYC).", "rev-vdW-DF2 relaxation of a slab in our DFT code (84 atoms): 71 s on 16 vCPUs (Intel Xeon).", "rev-vdW-DF2 single point on a slab in our DFT code, with a search for lower electronic states, 3 runs (84 to 93 atoms): 73 to 712 s each on 16 vCPUs (AMD EPYC, Intel Xeon).", "r²SCAN+rVV10 single point on a slab in our DFT code, with a search for lower electronic states, 2 runs (84 to 93 atoms): 220 to 576 s each on 16 vCPUs (AMD EPYC).", "optB88-vdW single point on a slab in our DFT code, with a search for lower electronic states, 2 runs (84 to 93 atoms): 70 to 144 s each on 16 vCPUs (AMD EPYC).", "RPBE single point on a slab in our DFT code, with a search for lower electronic states, 2 runs (84 to 93 atoms): 80 to 196 s each on 16 vCPUs (AMD EPYC, Intel Xeon).", "searches for saddles and their ends with a learned potential, and not DFT (93 atoms): 31 s on one shared H100.", "rev-vdW-DF2 force constants of an adsorbate by finite differences in our DFT code, 2 runs (93 atoms): 583 to 1,494 s each on 16 vCPUs (AMD EPYC, Intel Xeon)."]}